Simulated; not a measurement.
{"formula": "WO2F2", "space_group": "Pmc2_1", "property": "infrared spectrum", "method": {"name": "r²SCAN+rVV10, from the harmonic vibrations at Γ and the Born charges, with the response to a field in r²SCAN", "program": "dft", "known_error": "In our tests of r²SCAN on 200 measured infrared and Raman lines of 41 crystals, half of the frequencies were within 1.6% and nine in ten within 7%, soft ones worst, but no intensity was compared with a measurement."}, "notes": ["By symmetry, the optical modes are 6A2, seen in Raman spectra alone; and 8A1 + 5B1 + 8B2, seen in both Raman and infrared spectra.", "Only a few kinds of bond are examined in naming a mode's motion, so it may also stretch others.", "The lines are at their harmonic, transverse frequencies, and a negative one is imaginary. Stability away from Γ wasn't calculated. Intensities are areas, averaged over directions and for a mole of the formula as it's written. A relative one has the largest as 100, and is null where symmetry forbids the line. Brackets give the direction of the field that is absorbed. Only the main shares of the kinetic energy are given.", "The values leave out spin–orbit coupling.", "The remaining notes are on the crystal's structure and ground state.", "The gap in r²SCAN+rVV10 is typically 20 to 30% too narrow, by our tests."], "caution": "Some of these results are doubtful; see the notes after them.", "structure": {"cell": {"a": 6.459, "b": 3.878, "c": 7.67}, "sites": [["W", "2a", 0, 0.0539, 0], ["O", "2a", 0, 0.0052, 0.2284], ["O", "2a", 0, 0.496, 0.481], ["F", "4c", 0.2798, 0.0186, 0.4654]], "relaxed_in": "r²SCAN+rVV10", "starting_structure": "a calculated one from the Materials Project"}, "values": {"infrared_active_lines": 21, "strongest_line_cm-1": 806, "its_intensity_km_per_mol": 1691, "total_intensity_km_per_mol": 4704, "highest_polar_longitudinal_frequency_cm-1": 1044, "lines": [{"frequency_cm-1": -16, "symmetry": "A2", "relative_intensity": null, "raman_active": true, "kinetic_energy": "F 67%, O 29%"}, {"frequency_cm-1": 70, "symmetry": "A1 (∥ c)", "relative_intensity": 0, "raman_active": true, "kinetic_energy": "W 69%, F 25%"}, {"frequency_cm-1": 73, "symmetry": "A2", "relative_intensity": null, "raman_active": true, "kinetic_energy": "W 72%, F 17%"}, {"frequency_cm-1": 176, "symmetry": "B2 (∥ b)", "relative_intensity": 0, "raman_active": true, "kinetic_energy": "F 81%"}, {"frequency_cm-1": 186, "symmetry": "A1 (∥ c)", "relative_intensity": 3, "raman_active": true, "kinetic_energy": "F 74%"}, {"frequency_cm-1": 198, "symmetry": "B2 (∥ b)", "relative_intensity": 2, "raman_active": true, "kinetic_energy": "F 61%, W 28%"}, {"frequency_cm-1": 210, "symmetry": "B1 (∥ a)", "relative_intensity": 0, "raman_active": true, "kinetic_energy": "F 99%"}, {"frequency_cm-1": 212, "symmetry": "A2", "relative_intensity": null, "raman_active": true, "kinetic_energy": "F 100%"}, {"frequency_cm-1": 214, "symmetry": "A1 (∥ c)", "relative_intensity": 2, "raman_active": true, "kinetic_energy": "F 79%, W 21%"}, {"frequency_cm-1": 217, "symmetry": "B1 (∥ a)", "relative_intensity": 0, "raman_active": true, "kinetic_energy": "F 100%"}, {"frequency_cm-1": 230, "symmetry": "B2 (∥ b)", "relative_intensity": 0, "raman_active": true, "kinetic_energy": "W 38%, F 32%, O 31%"}, {"frequency_cm-1": 280, "symmetry": "A1 (∥ c)", "relative_intensity": 14, "raman_active": true, "kinetic_energy": "O 84%"}, {"frequency_cm-1": 282, "symmetry": "B1 (∥ a)", "relative_intensity": 0, "raman_active": true, "kinetic_energy": "O 99%"}, {"frequency_cm-1": 307, "symmetry": "B2 (∥ b)", "relative_intensity": 13, "raman_active": true, "kinetic_energy": "O 79%"}, {"frequency_cm-1": 332, "symmetry": "A2", "relative_intensity": null, "raman_active": true, "kinetic_energy": "O 89%"}, {"frequency_cm-1": 339, "symmetry": "A1 (∥ c)", "relative_intensity": 5, "raman_active": true, "kinetic_energy": "O 95%"}, {"frequency_cm-1": 365, "symmetry": "B2 (∥ b)", "relative_intensity": 1, "raman_active": true, "kinetic_energy": "O 67%, W 26%"}, {"frequency_cm-1": 381, "symmetry": "B1 (∥ a)", "relative_intensity": 2, "raman_active": true, "kinetic_energy": "O 87%"}, {"frequency_cm-1": 392, "symmetry": "A2", "relative_intensity": null, "raman_active": true, "kinetic_energy": "O 71%, F 28%"}, {"frequency_cm-1": 669, "symmetry": "A2", "relative_intensity": null, "raman_active": true, "kinetic_energy": "F 84%, W 16%", "motion": "stretches W–F"}, {"frequency_cm-1": 678, "symmetry": "B1 (∥ a)", "relative_intensity": 16, "raman_active": true, "kinetic_energy": "F 84%, W 16%", "motion": "stretches W–F"}, {"frequency_cm-1": 685, "symmetry": "B2 (∥ b)", "relative_intensity": 3, "raman_active": true, "kinetic_energy": "F 96%", "motion": "stretches W–F"}, {"frequency_cm-1": 698, "symmetry": "A1 (∥ c)", "relative_intensity": 3, "raman_active": true, "kinetic_energy": "F 97%", "motion": "stretches W–F"}, {"frequency_cm-1": 745, "symmetry": "A1 (∥ c)", "relative_intensity": 86, "raman_active": true, "kinetic_energy": "O 94%", "motion": "stretches W–O"}, {"frequency_cm-1": 806, "symmetry": "B2 (∥ b)", "relative_intensity": 100, "raman_active": true, "kinetic_energy": "O 94%", "motion": "stretches W–O"}, {"frequency_cm-1": 831, "symmetry": "A1 (∥ c)", "relative_intensity": 26, "raman_active": true, "kinetic_energy": "O 94%", "motion": "stretches W–O"}, {"frequency_cm-1": 1044, "symmetry": "B2 (∥ b)", "relative_intensity": 0, "raman_active": true, "kinetic_energy": "O 96%", "motion": "stretches W–O"}]}, "ground_state": {"method": "r²SCAN+rVV10", "program": "dft", "energy_above_hull_meV_per_atom": 60, "magnetic_order": "none"}, "notes_on_the_results": {"notes": ["The second strongest line, at 745 cm⁻¹, is 86% as strong as the strongest, so a small error could make them change places.", "The Born charges, as means over directions and each element's atoms, are 6.33 for W, −2.26 for O and −0.90 for F. A line's dipole needn't follow from the mean Born charges, since their principal values run from 3.64 to 8.16 for W, from −5.59 to −0.43 for O and from −1.48 to −0.59 for F.", "The lowest vibration at Γ, at 16i cm⁻¹, is too near zero to tell whether the crystal would distort.", "The remaining notes are on the crystal's structure and ground state.", "The crystal lies 60 meV per atom above another structure of this formula, one from the Materials Project in space group Cmcm."]}, "run_times": {"this_property": ["r²SCAN+rVV10 finite-difference Γ-point phonons with their ground state (10 atoms, 54 k-points): 24 s on 16 vCPUs (AMD EPYC).", "r²SCAN DFPT permittivity and Born charges with their ground state (10 atoms, 54 k-points, further k-points of its own for the field's response): 4 s on one H100 GPU.", "Together these used 6.4 vCPU-minutes and 4 s of an H100."]}}